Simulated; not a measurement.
{"formula": "BaCr2As2", "space_group": "I4/mmm", "property": "altermagnetism and spin splitting", "method": {"name": "r²SCAN", "program": "dft", "known_error": "Its classing of a given order agreed with a second analysis for all 137 antiferromagnets in our tests, so it is as sure as the calculated order and structure."}, "notes": ["In the calculated order, spins are opposed in all of the Cr–Cr pairs at 2.95 Å and in none at 4.18 Å. The real crystal's pattern can be another.", "The remaining notes are on the crystal's structure and ground state.", "r²SCAN can give a metal moments that are too large, or that the real one lacks, and can choose the wrong order.", "r²SCAN's large moments on Cr made several metals' volumes over 5% too large in our tests."], "structure": {"cell": {"a": 4.176, "c": 12.955}, "sites": [["Ba", "2a", 0, 0, 0], ["Cr", "4d", 0, 0.5, 0.25], ["As", "4e", 0, 0, 0.3596]], "relaxed_in": "r²SCAN", "starting_structure": "a calculated one from the Materials Project"}, "values": {"is_altermagnet": false, "largest_spin_moment_within_a_sphere_μB": 3.17}, "measured": ["Measured: ordered moment 1.88 μB (for Cr, at 2 K, by neutron diffraction, on a powder).", "Measured: ordered moment 1.88 μB (ThCr2Si2 type tetragonal, for Cr, 2 K, powder neutron diffraction)."], "ground_state": {"method": "r²SCAN", "program": "dft", "energy_above_hull_meV_per_atom": 0, "magnetic_order": "antiferromagnetic"}, "notes_on_the_results": {"notes": ["It isn't an altermagnet, since a translation takes one spin's atoms to the other's, which makes the two spins' bands the same at every k-point. None of the orders that were searched is one."]}}